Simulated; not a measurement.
{"material": "Bi(0001) on PdCoO₂(01−12) (delafossite structure)", "family": "metal films on ceramics with which they would react", "design": {"metal": "Bi(0001)", "substrate": "PdCoO2(01-12)"}, "interface": "Bi(0001) on PdCoO₂(01−12) (delafossite structure)", "metal_structure": "α-arsenic", "model": "A clean film on a clean face, at 0 K. It is strained to a common cell with at least six of its atoms to a layer, and never to a smaller one or a multiple of that, even where the two lattices match, so it usually meets the face at many different sites. The work of adhesion is the work to part them, or twice the metal's surface energy if that is less. The contact angle follows from it by the Young–Dupré equation.", "method": "r²SCAN+rVV10 with PAW at 450 eV, in the DFT code. The learned potential PET-MAD searched for the face's reconstruction and the film's placing, and DFT relaxed the lowest that it found, with the ceramic's lower half held and the film's outer layers rigid. There is no dipole correction. Each material's crystal and surface energy, and an insulator's band edges, were calculated once beforehand, and aren't among this design's timed runs.", "check_against_measurements": {"summary": "This method failed its check. On 45 pairs that would react, changes in the work of adhesion were 1.3 J/m² from those of liquid drops, mostly read at second hand, where 0.45 was allowed and predicting none gives 0.94. Under half of the large changes had the right sign. The drops' works were divided by 0.78, for temperature. A real drop lies on the products of its reaction, while this film lies on the unreacted crystal. The angle was not scored, and the height and any barrier are unchecked.", "properties": {}}, "known_limit": "There is no Hubbard U, and no spin unless the metal is a magnet, so the oxide's metal ions at the cut face may be poorly described.", "warnings": ["To fit the cell, the film is strained by over 7% in one direction, far more than a thick film would hold. The work to part is that strained film's, while the metal's surface energy, which sets the contact angle and caps the work of adhesion, is the unstrained one.", "There is no spin–orbit coupling, which weakens the bonds of metallic bismuth, and lowers the conduction edge of a compound of lead or bismuth."], "work_of_adhesion_J_per_m2": 0.62, "work_to_part_J_per_m2": 0.82, "work_to_part_before_sides_relax_J_per_m2": 0.91, "work_to_part_by_PET_MAD_J_per_m2": 0.47, "given_back_as_sides_relax_J_per_m2": {"film": 0.05, "ceramic": 0.05}, "contact_angle_degrees": 0, "metal_surface_energy_J_per_m2": 0.31, "ceramic_surface_energy_mean_of_both_faces_J_per_m2": 1.72, "first_layer_above_highest_ceramic_atom_angstrom": 2.04, "first_layer_to_nearest_ceramic_atom": {"Bi–O": {"least_angstrom": 2.59, "mean_angstrom": 2.85, "film_atoms": 6, "film_atoms_near_the_least": 4, "near_means_within_angstrom": 0.35}, "Bi–Co": {"least_angstrom": 2.74, "mean_angstrom": 3.23, "film_atoms": 6, "film_atoms_near_the_least": 3, "near_means_within_angstrom": 0.35}, "Bi–Pd": {"least_angstrom": 2.84, "mean_angstrom": 3.34, "film_atoms": 6, "film_atoms_near_the_least": 4, "near_means_within_angstrom": 0.35}}, "in_the_top_angstrom_of_a_cell_of_the_bare_face": "2 O, 1 Co and 1 Pd", "area_angstrom2": 103.4, "film_principal_strains": [0.0513, -0.0736], "angle_as_laid_between_film_shortest_in_plane_bond_and_face_shortest_repeat_degrees": 0.0, "k_mesh": [3, 2, 1], "crystals": ["PdCoO₂ is indexed in R-3m, with a = 2.814 Å, c = 17.721 Å, as DFT relaxed it. It started from the Materials Project's entry mp-18919, which PET-MAD relaxed first.", "Bi is indexed in R-3m, with a = 4.521 Å, c = 12.034 Å, as DFT relaxed it. It started from the Crystallography Open Database's entry 9009658, which PET-MAD relaxed first."], "structure_relaxed_by_PET_MAD": {"cell_angstrom": [[-8.441, 0.0, 0.0], [-2.814, -12.253, 0.0], [0.0, 0.0, 31.165]], "elements": ["O", "O", "O", "O", "O", "O", "Co", "Co", "Co", "Co", "Co", "Co", "Pd", "Pd", "Pd", "Pd", "Pd", "Pd", "O", "O", "O", "O", "O", "O", "O", "O", "O", "O", "O", "O", "Co", "Co", "Co", "Co", "Co", "Co", "Pd", "Pd", "Pd", "Pd", "Pd", "Pd", "O", "O", "O", "O", "O", "O", "O", "O", "O", "O", "O", "O", "Co", "Co", "Co", "Co", "Co", "Co", "Pd", "Pd", "Pd", "Pd", "Pd", "Pd", "O", "O", "O", "O", "O", "O", "O", "O", "O", "O", "O", "O", "Co", "Co", "Co", "Co", "Co", "Co", "Pd", "Pd", "Pd", "Pd", "Pd", "Pd", "O", "O", "O", "O", "O", "O", "Bi", "Bi", "Bi", "Bi", "Bi", "Bi", "Bi", "Bi", "Bi", "Bi", "Bi", "Bi", "Bi", "Bi", "Bi", "Bi", "Bi", "Bi", "Bi", "Bi", "Bi", "Bi", "Bi", "Bi", "Bi", "Bi", "Bi", "Bi", "Bi", "Bi", "Bi", "Bi", "Bi", "Bi", "Bi", "Bi"], "positions_angstrom": [[-8.441, -2.94, 5.5], [-5.628, -2.94, 5.5], [-8.441, -9.066, 5.5], [-2.814, -2.94, 5.5], [-5.628, -9.066, 5.5], [-2.814, -9.066, 5.5], [-7.035, -1.887, 6.032], [-4.221, -1.887, 6.032], [-7.035, -8.013, 6.032], [-1.407, -1.887, 6.032], [-4.221, -8.013, 6.032], [-9.848, -8.013, 6.032], [-8.442, -4.822, 6.061], [-5.628, -4.822, 6.061], [-8.442, -10.948, 6.061], [-2.814, -4.822, 6.061], [-5.628, -10.948, 6.061], [-2.814, -10.948, 6.061], [-8.441, -0.668, 6.496], [-5.628, -0.668, 6.496], [-8.441, -6.794, 6.496], [-2.814, -0.668, 6.496], [-5.628, -6.794, 6.496], [-2.814, -6.794, 6.496], [-7.034, -2.269, 7.834], [-4.221, -2.269, 7.834], [-7.034, -8.395, 7.834], [-1.407, -2.269, 7.834], [-4.221, -8.395, 7.834], [-9.848, -8.395, 7.834], [-8.441, -1.124, 8.335], [-5.628, -1.124, 8.335], [-8.441, -7.251, 8.335], [-2.814, -1.124, 8.335], [-5.628, -7.251, 8.335], [-2.814, -7.251, 8.335], [-7.035, -4.19, 8.358], [-4.221, -4.19, 8.358], [-7.035, -10.317, 8.358], [-1.407, -4.19, 8.358], [-4.221, -10.317, 8.358], [-9.848, -10.317, 8.358], [-7.034, -6.11, 8.875], [-4.221, -6.11, 8.875], [-7.034, -12.236, 8.875], [-1.407, -6.11, 8.875], [-4.221, -12.236, 8.875], [-9.848, -12.236, 8.875], [-8.442, -1.604, 10.174], [-5.627, -1.603, 10.174], [-8.44, -7.724, 10.181], [-2.816, -1.601, 10.173], [-5.626, -7.723, 10.18], [-2.812, -7.725, 10.176], [-7.035, -0.468, 10.7], [-4.223, -0.465, 10.712], [-7.034, -6.59, 10.729], [-1.412, -0.466, 10.704], [-4.224, -6.592, 10.721], [-9.844, -6.593, 10.723], [-8.438, -3.528, 10.712], [-5.627, -3.528, 10.706], [-8.442, -9.648, 10.701], [-2.812, -3.526, 10.696], [-5.628, -9.648, 10.701], [-2.813, -9.65, 10.687], [-8.438, -5.451, 11.25], [-5.63, -5.45, 11.246], [-8.443, -11.574, 11.228], [-2.812, -5.451, 11.229], [-5.631, -11.573, 11.236], [-2.816, -11.576, 11.207], [-7.041, -0.933, 12.539], [-4.23, -0.926, 12.559], [-7.031, -7.051, 12.596], [-1.403, -0.925, 12.545], [-4.216, -7.049, 12.583], [-9.848, -7.051, 12.588], [-8.44, -5.863, 13.094], [-5.621, -5.86, 13.087], [-8.456, -11.999, 13.04], [-2.809, -5.845, 13.031], [-5.627, -12.008, 13.059], [-2.816, -11.982, 13.009], [-7.031, -2.892, 13.058], [-4.21, -2.871, 13.074], [-7.036, -9.028, 13.033], [-1.403, -2.872, 13.068], [-4.229, -9.022, 13.049], [-9.85, -9.024, 13.064], [-7.031, -4.781, 13.645], [-4.189, -4.772, 13.601], [-7.05, -10.95, 13.608], [-1.431, -4.772, 13.605], [-4.215, -10.94, 13.59], [-9.86, -10.942, 13.595], [-2.634, -1.732, 15.438], [-5.036, -5.74, 15.937], [-7.163, -9.543, 15.836], [-6.771, -1.627, 15.614], [-8.964, -5.721, 15.933], [-2.936, -9.484, 15.686], [-5.02, -11.126, 17.241], [-4.709, -3.01, 17.306], [-7.02, -7.12, 17.769], [-9.332, -11.097, 17.303], [-8.955, -2.951, 17.258], [-2.783, -7.004, 17.472], [-0.198, -0.705, 20.041], [-2.543, -4.789, 20.041], [-4.888, -8.873, 20.041], [-4.419, -0.705, 20.041], [-6.764, -4.789, 20.041], [-9.108, -8.873, 20.041], [-2.387, -2.066, 21.654], [-4.732, -6.15, 21.654], [-7.076, -10.235, 21.654], [-6.608, -2.066, 21.654], [-8.952, -6.15, 21.654], [-2.856, -10.235, 21.654], [-5.044, -11.596, 24.052], [-4.575, -3.428, 24.052], [-6.92, -7.512, 24.052], [-9.265, -11.596, 24.052], [-8.796, -3.428, 24.052], [-2.7, -7.512, 24.052], [-0.198, -0.705, 25.665], [-2.543, -4.789, 25.665], [-4.888, -8.873, 25.665], [-4.419, -0.705, 25.665], [-6.764, -4.789, 25.665], [-9.108, -8.873, 25.665]]}, "structure_relaxed_by_DFT": {"cell_angstrom": [[-8.441, 0.0, 0.0], [-2.814, -12.253, 0.0], [0.0, 0.0, 31.165]], "elements": ["O", "O", "O", "O", "O", "O", "Co", "Co", "Co", "Co", "Co", "Co", "Pd", "Pd", "Pd", "Pd", "Pd", "Pd", "O", "O", "O", "O", "O", "O", "O", "O", "O", "O", "O", "O", "Co", "Co", "Co", "Co", "Co", "Co", "Pd", "Pd", "Pd", "Pd", "Pd", "Pd", "O", "O", "O", "O", "O", "O", "O", "O", "O", "O", "O", "O", "Co", "Co", "Co", "Co", "Co", "Co", "Pd", "Pd", "Pd", "Pd", "Pd", "Pd", "O", "O", "O", "O", "O", "O", "O", "O", "O", "O", "O", "O", "Co", "Co", "Co", "Co", "Co", "Co", "Pd", "Pd", "Pd", "Pd", "Pd", "Pd", "O", "O", "O", "O", "O", "O", "Bi", "Bi", "Bi", "Bi", "Bi", "Bi", "Bi", "Bi", "Bi", "Bi", "Bi", "Bi", "Bi", "Bi", "Bi", "Bi", "Bi", "Bi", "Bi", "Bi", "Bi", "Bi", "Bi", "Bi", "Bi", "Bi", "Bi", "Bi", "Bi", "Bi", "Bi", "Bi", "Bi", "Bi", "Bi", "Bi"], "positions_angstrom": [[-8.441, -2.94, 5.5], [-5.628, -2.94, 5.5], [-8.441, -9.066, 5.5], [-2.814, -2.94, 5.5], [-5.628, -9.066, 5.5], [-2.814, -9.066, 5.5], [-7.035, -1.887, 6.032], [-4.221, -1.887, 6.032], [-7.035, -8.013, 6.032], [-1.407, -1.887, 6.032], [-4.221, -8.013, 6.032], [-9.848, -8.013, 6.032], [-8.442, -4.822, 6.061], [-5.628, -4.822, 6.061], [-8.442, -10.948, 6.061], [-2.814, -4.822, 6.061], [-5.628, -10.948, 6.061], [-2.814, -10.948, 6.061], [-8.441, -0.668, 6.496], [-5.628, -0.668, 6.496], [-8.441, -6.794, 6.496], [-2.814, -0.668, 6.496], [-5.628, -6.794, 6.496], [-2.814, -6.794, 6.496], [-7.034, -2.269, 7.834], [-4.221, -2.269, 7.834], [-7.034, -8.395, 7.834], [-1.407, -2.269, 7.834], [-4.221, -8.395, 7.834], [-9.848, -8.395, 7.834], [-8.441, -1.124, 8.335], [-5.628, -1.124, 8.335], [-8.441, -7.251, 8.335], [-2.814, -1.124, 8.335], [-5.628, -7.251, 8.335], [-2.814, -7.251, 8.335], [-7.035, -4.19, 8.358], [-4.221, -4.19, 8.358], [-7.035, -10.317, 8.358], [-1.407, -4.19, 8.358], [-4.221, -10.317, 8.358], [-9.848, -10.317, 8.358], [-7.034, -6.11, 8.875], [-4.221, -6.11, 8.875], [-7.034, -12.236, 8.875], [-1.407, -6.11, 8.875], [-4.221, -12.236, 8.875], [-9.848, -12.236, 8.875], [-8.442, -1.61, 10.17], [-5.626, -1.61, 10.172], [-8.436, -7.727, 10.184], [-2.815, -1.608, 10.173], [-5.63, -7.727, 10.183], [-2.812, -7.73, 10.179], [-7.033, -0.467, 10.691], [-4.22, -0.466, 10.703], [-7.032, -6.586, 10.732], [-1.408, -0.466, 10.696], [-4.225, -6.592, 10.717], [-9.838, -6.592, 10.719], [-8.438, -3.537, 10.702], [-5.63, -3.538, 10.697], [-8.438, -9.648, 10.704], [-2.812, -3.533, 10.692], [-5.63, -9.649, 10.704], [-2.814, -9.651, 10.693], [-8.435, -5.448, 11.247], [-5.628, -5.448, 11.244], [-8.439, -11.575, 11.214], [-2.811, -5.455, 11.213], [-5.629, -11.573, 11.224], [-2.813, -11.576, 11.196], [-7.039, -0.942, 12.5], [-4.227, -0.94, 12.524], [-7.03, -7.054, 12.589], [-1.397, -0.936, 12.513], [-4.217, -7.062, 12.557], [-9.841, -7.062, 12.562], [-8.441, -5.878, 13.11], [-5.615, -5.878, 13.104], [-8.452, -12.017, 13.018], [-2.808, -5.854, 13.009], [-5.622, -12.032, 13.041], [-2.812, -12.002, 12.993], [-7.028, -2.903, 13.008], [-4.217, -2.884, 13.008], [-7.032, -9.028, 13.031], [-1.402, -2.884, 13.011], [-4.219, -9.034, 13.025], [-9.849, -9.033, 13.032], [-7.024, -4.776, 13.632], [-4.174, -4.77, 13.559], [-7.04, -10.973, 13.57], [-1.445, -4.772, 13.567], [-4.212, -10.962, 13.562], [-9.852, -10.956, 13.557], [-2.638, -1.757, 15.393], [-5.06, -5.915, 15.806], [-7.165, -9.659, 15.801], [-6.747, -1.666, 15.553], [-8.923, -5.885, 15.808], [-2.93, -9.668, 15.672], [-5.04, -11.258, 17.245], [-4.706, -3.149, 17.189], [-7.008, -7.24, 17.693], [-9.313, -11.22, 17.313], [-8.942, -3.066, 17.136], [-2.772, -7.117, 17.338], [-0.211, -0.689, 19.846], [-2.556, -4.774, 19.846], [-4.9, -8.858, 19.846], [-4.431, -0.689, 19.846], [-6.776, -4.774, 19.846], [-9.121, -8.858, 19.846], [-2.399, -2.051, 21.459], [-4.744, -6.135, 21.459], [-7.089, -10.219, 21.459], [-6.62, -2.051, 21.459], [-8.965, -6.135, 21.459], [-2.868, -10.219, 21.459], [-5.057, -11.581, 23.858], [-4.588, -3.412, 23.858], [-6.932, -7.496, 23.858], [-9.277, -11.581, 23.858], [-8.808, -3.412, 23.858], [-2.712, -7.496, 23.858], [-0.211, -0.689, 25.47], [-2.556, -4.774, 25.47], [-4.9, -8.858, 25.47], [-4.431, -0.689, 25.47], [-6.776, -4.774, 25.47], [-9.121, -8.858, 25.47]]}, "work_of_adhesion_is_capped": "The calculated work to part is larger than the metal's own work of cohesion, so the work of adhesion is the latter. The work to part is the interface's, and a margin of under about 0.1 J/m² doesn't settle which would break first.", "notes_on_the_results": {"warnings": ["By PET-MAD's energies of known phases, these two would react, by 0.05 eV an atom. This is their contact before any new phase has grown."]}, "run_times": ["search of a film's placings with PET-MAD (132 atoms): 83 s on 16 vCPUs (AMD EPYC).", "r²SCAN+rVV10 relaxation of a slab, 5 runs (36 to 132 atoms): 126 to 506 s each on 16 vCPUs (Intel Xeon)."]}